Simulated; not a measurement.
{"formula": "HfNbAu", "space_group": "P4/nmm", "property": "Bader charges", "method": {"name": "r²SCAN, with Bader's analysis of the density", "program": "our DFT code", "known_error": "In our tests on over 100 crystals, our DFT code's and VASP's mean charges of an element differed by 0.01 e in the median, and by about 0.3 e at most, in perchlorates, where our DFT code's match a calculation with all the electrons."}, "notes": ["A Bader charge is not an oxidation state: in a salt it's usually smaller, and in an alloy it also counts how the atoms share the space.", "Our own script averages the atoms' charges, and gives any maximum of the density on a bond between two like atoms of a non-metal or metalloid to those atoms.", "Electrons between the atoms, as in an electride, count as an atom's unless the density has a maximum there.", "The values leave out spin–orbit coupling."], "values": {"mean_charges_e": {"Hf": 1.28, "Nb": -0.22, "Au": -1.06}, "mean_basin_volumes_Å3": {"Hf": 15.2, "Nb": 19.8, "Au": 21.6}}, "structure": {"origin_choice": 2, "cell": {"a": 3.452, "c": 9.5}, "sites": [["Hf", "2c", 0.25, 0.25, 0.2389], ["Nb", "2c", 0.25, 0.25, 0.5757], ["Au", "2c", 0.25, 0.25, 0.9148]], "relaxed_in": "r²SCAN", "starting_structure": "a calculated one from the Alexandria database"}, "ground_state": {"method": "r²SCAN", "program": "our DFT code", "energy_above_hull_meV_per_atom": 9, "magnetic_order": "none"}, "run_times": {"this_property": ["Our DFT code, r²SCAN single point with Bader charges (6 atoms, 768 k-points): 32 s on 4 vCPUs (Intel Xeon)."]}}